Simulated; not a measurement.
{"material": "amorphous SiO₂/largely crystalline HfO₂ with an oxide layer of V, at 3.6×10¹⁴ cations/cm²", "family": "thinner and thicker dipole layers between amorphous silica and largely crystalline hafnia", "design": {"dopant": "V", "codopant": null, "share": 50, "cations": 4}, "added_cations_1e14_per_cm2": {"V": 3.63}, "method": "Learned potentials made this structure. NEP89 quenched the two films, and PET-MAD relaxed them, and then, with every mass set to 25 u, melted the middle of the stack at 5000 K, held it at 3200 K for 4.5 ps, cooled it to 1400 K in 9 ps and then to 100 K, and relaxed it. r²SCAN at 500 eV (PAW, Γ point, dipole correction) then relaxed it for up to 12 steps, towards 0.12 eV/Å. Atoms tagged 0 stayed where the potentials put them, and those tagged 2 moved as one body. The undoped stacks' and crystalline oxides' values were calculated beforehand in the DFT code, with the same PAW files. A threshold shift is the vacuum step of a blank, which is the same stack with a layer of HfO₂, less this stack's. The blank's layer has as many cations as this one. What HSE06 adds to the blank is taken from a blank with eight. No cell was tested for whether bonds still join the silica to the hafnia.", "check_against_measurements": "At this dose the method failed its check. With La, Al and Y, mean shifts from the blank were 0.165 V off, where predicting no shift gives 0.166, though the three came out in the measured order. From the stack with no layer, which wasn't the check's zero, they were 0.05 V off. The measured values were interpolated or scaled from other doses, and the other elements and quantities are unchecked at this one. No measured shift was compared for V.", "limits": "There is no silicon channel, gate metal or fixed charge, and the layer was put at the interface by hand. The potentials have no explicit long-range electrostatics. PET-MAD's energies favour large dipoles more than r²SCAN's do, so it probably exaggerates differences between layers. The slab's free faces can set its gap. The melt's height is fixed by an assumed volume for each oxide, which the added thickness mostly repeats.", "note": "This is one small glass. Its step scatters from glass to glass by 0.6 to 1.2 V, depending on the layer, so only the mean of many is a prediction. A state's shares are as the DFT code divides it among the atoms, and another division would give other shares.", "zero_of_the_shifts": "The blank only adds HfO₂ to HfO₂, which should shift nothing, yet its vacuum step lies 0.21 ± 0.05 V from that of the stack with no layer, for an unknown cause. So the zero of these shifts is unsure by about that much, and those from the blank were mostly more negative than the measured ones. This layer's mean shift is negative from the blank and positive from the stack with no layer, so the calculation doesn't show which way it moves a threshold.", "threshold_shift_of_all_cells_V": {"mean": -0.183, "standard_error": 0.064, "cells": 127, "mean_from_the_stack_with_no_layer": 0.032}, "r2SCAN": {"vacuum_step_hafnia_less_silica_eV": -1.159, "slab_gap_eV": 1.774, "highest_filled_state_shares": {"Si": 0.0, "O": 0.96, "Hf": 0.04, "V": 0.0}, "lowest_empty_state_shares": {"Si": 0.0, "O": 0.26, "Hf": 0.04, "V": 0.71}, "threshold_shift_V": 0.557, "largest_force_left_eV_per_angstrom": 0.226, "dopants": {"V": {"effective_coordination_number": 3.74, "oxygen_bond_angstrom": 1.711, "share_of_its_oxygens_on_Si": 0.21, "share_of_its_oxygens_on_Hf": 0.71}}, "Si_O_Si_bridges": 43, "oxygens_on_one_Si": 10, "O_O_bonds": 0}, "structure_from_the_learned_potentials": {"cell_angstrom": [10.5, 10.5, 28.0], "elements": "Si Si O O O O O Si O O Si O O O Si O O O Si O O Si Si O O O O Si O O O O Si O Si O Si O Si O O O O O Si O Si Si Si O O Si Si O O O O O O Si O O O O O Si O Si Si O Si O O O O Hf O Hf Hf Hf O O O O O O Hf Hf Hf O O O Hf Hf Hf O O O O O Hf O O O O Hf Hf O O Hf O Hf O O O Hf Hf O O O Hf Hf O O Hf O Hf Hf O Hf O Hf O O O O O O O O O O O O O O O V V O O O V O O V O O", "tags": "00011101010000001100100100011011000111101101111110000000010110110001011022212212211211211212211211212222111122221212121212111122212211111111222211111111111111", "positions_angstrom": [[7.484, 8.54, 6.151], [7.099, 0.85, 6.14], [1.597, 6.34, 5.809], [5.947, 10.204, 11.884], [5.105, 4.391, 12.184], [8.401, 0.291, 11.352], [4.735, 9.194, 8.818], [2.931, 8.503, 11.764], [6.748, 2.186, 5.274], [0.569, 0.385, 11.274], [2.865, 2.581, 6.276], [6.34, 3.605, 7.384], [8.898, 7.745, 6.198], [1.711, 3.65, 5.84], [1.023, 4.974, 6.451], [5.766, 0.5, 7.04], [4.192, 2.752, 14.303], [9.8, 4.612, 9.548], [5.43, 6.338, 5.915], [4.28, 2.982, 5.636], [6.418, 2.293, 11.128], [6.027, 9.98, 8.29], [9.657, 0.68, 7.97], [3.297, 0.353, 14.878], [5.428, 6.012, 7.53], [2.886, 7.628, 7.766], [1.308, 4.886, 8.053], [2.827, 1.811, 14.424], [0.92, 6.389, 10.484], [9.919, 5.189, 6.259], [6.676, 0.359, 9.444], [10.345, 3.607, 13.553], [6.574, 5.019, 8.167], [10.076, 2.051, 8.764], [5.82, 3.424, 5.843], [1.468, 3.241, 10.08], [6.84, 0.694, 11.006], [2.123, 1.811, 12.946], [0.333, 7.317, 11.684], [6.456, 7.503, 5.485], [2.899, 1.217, 10.332], [9.52, 2.741, 11.263], [7.07, 8.876, 7.699], [1.651, 7.804, 12.463], [5.58, 3.669, 10.771], [6.423, 4.674, 9.766], [9.043, 3.141, 12.752], [2.097, 0.774, 11.683], [9.738, 10.093, 10.751], [3.097, 2.569, 7.876], [2.08, 8.963, 5.68], [1.762, 10.338, 6.51], [2.645, 7.499, 6.161], [8.332, 1.097, 7.16], [2.472, 10.2, 7.954], [7.482, 9.965, 5.34], [10.321, 6.966, 8.21], [2.633, 8.58, 10.166], [4.007, 6.961, 5.472], [0.399, 5.737, 9.119], [2.932, 10.032, 12.275], [2.395, 1.121, 5.756], [9.592, 10.066, 9.133], [4.177, 3.426, 10.008], [0.201, 0.15, 6.84], [9.241, 6.435, 7.088], [7.943, 5.784, 7.78], [10.34, 3.127, 9.925], [3.154, 8.936, 8.688], [7.809, 1.203, 16.345], [2.878, 2.625, 9.5], [5.884, 4.93, 5.187], [5.734, 4.297, 20.796], [5.736, 7.798, 20.79], [8.261, 0.804, 20.99], [7.772, 7.809, 18.352], [8.258, 7.802, 20.987], [4.477, 0.798, 22.374], [5.683, 8.822, 13.292], [9.727, 4.3, 22.386], [3.007, 7.794, 20.981], [6.841, 4.115, 17.24], [5.004, 5.406, 14.891], [0.486, 0.81, 20.792], [4.674, 2.964, 18.538], [7.475, 5.931, 19.089], [4.478, 4.296, 22.379], [0.88, 1.941, 17.578], [3.858, 9.81, 16.452], [5.767, 2.55, 22.753], [10.333, 3.699, 16.979], [0.483, 4.298, 20.802], [9.727, 7.801, 22.374], [8.355, 6.019, 13.69], [8.697, 5.077, 17.26], [3.328, 2.544, 22.808], [8.938, 9.267, 17.292], [9.778, 6.649, 17.914], [0.519, 9.552, 22.736], [7.135, 2.58, 19.186], [1.895, 9.548, 21.269], [0.485, 7.796, 20.792], [3.011, 0.801, 20.983], [3.328, 9.546, 22.794], [7.06, 7.461, 13.416], [7.896, 0.928, 18.397], [3.754, 1.034, 18.923], [8.924, 9.738, 14.573], [8.577, 6.056, 22.807], [9.73, 0.802, 22.377], [5.738, 0.808, 20.794], [1.891, 2.548, 21.282], [9.755, 1.367, 18.478], [5.766, 9.549, 22.741], [3.464, 9.508, 19.312], [7.143, 6.05, 21.279], [4.048, 7.631, 19.107], [8.258, 4.301, 20.999], [2.446, 0.487, 17.448], [3.328, 6.051, 22.805], [1.29, 6.975, 17.459], [7.146, 9.552, 21.278], [2.114, 2.353, 19.104], [0.126, 0.608, 16.104], [5.357, 6.776, 16.37], [2.304, 6.449, 19.097], [4.476, 7.795, 22.369], [1.891, 6.045, 21.281], [8.58, 9.551, 22.805], [0.747, 4.275, 15.158], [0.517, 6.052, 22.753], [7.143, 2.552, 21.284], [2.595, 4.738, 13.736], [5.08, 0.382, 17.511], [4.978, 8.436, 15.23], [8.351, 1.898, 13.595], [4.293, 7.844, 12.278], [4.891, 5.631, 18.183], [7.403, 9.633, 19.211], [3.331, 7.842, 17.15], [8.579, 2.55, 22.813], [5.767, 6.049, 22.746], [0.519, 2.548, 22.756], [3.007, 4.297, 20.996], [9.9, 8.546, 11.186], [7.375, 6.706, 16.515], [9.935, 6.497, 12.731], [4.207, 4.4, 13.725], [10.0, 9.588, 16.003], [1.85, 2.574, 15.536], [0.793, 8.497, 16.127], [6.372, 0.072, 14.418], [5.82, 4.151, 18.636], [7.944, 4.347, 12.777], [1.682, 5.708, 16.13], [7.862, 0.67, 14.738], [5.772, 8.047, 17.98], [9.294, 5.34, 15.343]]}, "structure_after_r2SCAN": {"cell_angstrom": [10.5, 10.5, 28.0], "elements": "Si Si O O O O O Si O O Si O O O Si O O O Si O O Si Si O O O O Si O O O O Si O Si O Si O Si O O O O O Si O Si Si Si O O Si Si O O O O O O Si O O O O O Si O Si Si O Si O O O O Hf O Hf Hf Hf O O O O O O Hf Hf Hf O O O Hf Hf Hf O O O O O Hf O O O O Hf Hf O O Hf O Hf O O O Hf Hf O O O Hf Hf O O Hf O Hf Hf O Hf O Hf O O O O O O O O O O O O O O O V V O O O V O O V O O", "tags": "00011101010000001100100100011011000111101101111110000000010110110001011022212212211211211212211211212222111122221212121212111122212211111111222211111111111111", "positions_angstrom": [[7.484, 8.54, 6.151], [7.099, 0.85, 6.14], [1.597, 6.34, 5.809], [6.077, 10.41, 11.989], [5.264, 4.476, 12.07], [8.519, 0.32, 11.287], [4.735, 9.194, 8.818], [3.079, 8.466, 11.71], [6.748, 2.186, 5.274], [0.671, 0.432, 11.269], [2.865, 2.581, 6.276], [6.34, 3.605, 7.384], [8.898, 7.745, 6.198], [1.711, 3.65, 5.84], [1.023, 4.974, 6.451], [5.766, 0.5, 7.04], [4.538, 2.774, 14.12], [9.811, 4.6, 9.516], [5.43, 6.338, 5.915], [4.28, 2.982, 5.636], [6.555, 2.362, 11.016], [6.027, 9.98, 8.29], [9.657, 0.68, 7.97], [3.868, 0.36, 14.687], [5.428, 6.012, 7.53], [2.886, 7.628, 7.766], [1.308, 4.886, 8.053], [3.22, 1.77, 14.294], [0.928, 6.348, 10.498], [9.919, 5.189, 6.259], [6.698, 0.323, 9.457], [10.481, 3.304, 13.72], [6.574, 5.019, 8.167], [10.076, 2.051, 8.764], [5.82, 3.424, 5.843], [1.509, 3.218, 10.071], [6.964, 0.762, 10.98], [2.39, 1.792, 12.891], [0.473, 7.305, 11.735], [6.456, 7.503, 5.485], [2.989, 1.19, 10.28], [9.61, 2.834, 11.312], [7.07, 8.876, 7.699], [1.867, 7.701, 12.442], [5.656, 3.678, 10.689], [6.47, 4.72, 9.744], [9.163, 3.18, 12.828], [2.223, 0.747, 11.647], [9.865, 10.093, 10.745], [3.097, 2.569, 7.876], [2.08, 8.963, 5.68], [1.762, 10.338, 6.51], [2.645, 7.499, 6.161], [8.332, 1.097, 7.16], [2.472, 10.2, 7.954], [7.482, 9.965, 5.34], [10.321, 6.966, 8.21], [2.633, 8.567, 10.15], [4.007, 6.961, 5.472], [0.4, 5.739, 9.119], [3.018, 9.984, 12.237], [2.395, 1.121, 5.756], [9.68, 10.049, 9.127], [4.224, 3.419, 9.994], [0.201, 0.15, 6.84], [9.241, 6.435, 7.088], [7.943, 5.784, 7.78], [10.376, 3.132, 9.923], [3.154, 8.936, 8.688], [8.383, 1.366, 16.056], [2.92, 2.616, 9.49], [5.884, 4.93, 5.187], [6.386, 4.493, 20.506], [6.388, 7.994, 20.499], [8.913, 1.0, 20.7], [8.294, 7.962, 17.95], [8.91, 7.998, 20.697], [5.129, 0.994, 22.083], [5.916, 8.806, 13.137], [10.379, 4.496, 22.095], [3.659, 7.99, 20.69], [7.329, 4.378, 16.931], [5.282, 5.383, 14.731], [1.138, 1.006, 20.501], [5.314, 3.175, 18.328], [7.988, 6.069, 18.769], [5.13, 4.492, 22.088], [1.474, 1.879, 17.382], [4.73, 9.959, 16.239], [6.419, 2.746, 22.463], [10.905, 3.661, 16.961], [1.135, 4.494, 20.512], [10.379, 7.997, 22.084], [8.57, 6.163, 13.913], [9.362, 5.009, 17.283], [3.98, 2.74, 22.517], [9.358, 9.285, 16.798], [10.279, 6.755, 17.697], [1.171, 9.748, 22.446], [7.879, 2.864, 18.863], [2.547, 9.744, 20.978], [1.137, 7.992, 20.501], [3.663, 0.997, 20.692], [3.98, 9.742, 22.504], [7.366, 7.544, 13.15], [8.353, 1.067, 18.106], [4.448, 1.223, 18.677], [9.406, 10.01, 14.173], [9.229, 6.252, 22.516], [10.382, 0.998, 22.086], [6.39, 1.004, 20.504], [2.543, 2.744, 20.991], [10.262, 1.25, 18.127], [6.419, 9.745, 22.45], [4.221, 9.722, 19.1], [7.795, 6.246, 20.988], [4.582, 7.813, 18.796], [8.911, 4.497, 20.709], [3.246, 0.604, 17.197], [3.981, 6.247, 22.514], [1.82, 7.098, 17.172], [7.798, 9.748, 20.987], [2.732, 2.47, 18.83], [0.875, 0.42, 15.925], [5.856, 6.744, 16.113], [2.845, 6.628, 18.842], [5.128, 7.991, 22.078], [2.543, 6.241, 20.991], [9.232, 9.747, 22.515], [1.14, 4.256, 15.021], [1.17, 6.248, 22.462], [7.795, 2.748, 20.993], [2.791, 4.696, 13.612], [5.912, 0.624, 17.361], [5.252, 8.286, 14.985], [8.211, 1.939, 13.383], [4.508, 7.869, 12.096], [5.394, 5.842, 17.986], [8.033, 9.727, 18.904], [3.697, 8.161, 16.972], [9.231, 2.746, 22.522], [6.419, 6.245, 22.455], [1.171, 2.744, 22.465], [3.66, 4.493, 20.706], [10.073, 8.566, 11.239], [7.84, 6.857, 15.967], [10.154, 6.541, 12.882], [4.434, 4.415, 13.6], [10.493, 9.582, 15.557], [2.289, 2.551, 15.426], [1.044, 8.268, 15.572], [6.663, -0.144, 14.633], [6.416, 4.392, 18.389], [8.197, 4.476, 13.001], [2.164, 5.642, 16.061], [8.128, 0.68, 14.552], [6.281, 8.233, 17.55], [9.81, 5.297, 15.372]]}, "run_times": ["melt and quench of 2 cells with the learned potential PET-MAD, 64 runs (158 atoms): 4,164 to 5,514 s each on 4 vCPUs (AMD EPYC).", "r²SCAN relaxation, 128 runs (158 atoms): 107 to 878 s each on 16 vCPUs (AMD EPYC, Intel Xeon).", "HSE06 single point, 4 runs (158 atoms): 490 to 1,251 s each on 16 vCPUs (AMD EPYC, Intel Xeon)."]}